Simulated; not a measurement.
{"formula": "YSc2ZrS4", "space_group": "P2/m", "property": "plasma frequency and Fermi velocity", "method": {"name": "r²SCAN", "program": "The DFT code and BoltzTraP2 26.3.1", "known_error": "In our tests on 28 metals, its plasma frequencies missed the measured ones by 13% in the median and were mostly too high, most of all in the magnets Fe and FeSn, at 1.7 and 2.6 times the measured."}, "notes": ["BoltzTraP2 interpolated the bands from 2869 irreducible k-points. The sums over the Fermi surface are at 300 K, without spin–orbit coupling. The plasma frequency is Drude's, unscreened. All electrons are taken to have one mean free path λ, which isn't calculated. Correlations that make electrons heavier are left out."], "values": {"plasma_frequency_eV": 5.73, "rms_fermi_velocity_1e5_m_per_s": 6.68, "resistivity_times_mean_free_path_1e-16_ohm_m2": 10.5, "lowest_plasma_frequency_eV": 5.31, "highest_plasma_frequency_eV": 6.18, "resistivity_times_mean_free_path_along_best_axis_1e-16_ohm_m2": 9.29, "resistivity_times_mean_free_path_along_worst_axis_1e-16_ohm_m2": 12.1}, "structure": {"cell": {"a": 6.449, "b": 3.731, "c": 6.528, "beta": 109.27}, "sites": [["Y", "1a", 0, 0, 0], ["Sc", "1f", 0, 0.5, 0.5], ["Sc", "1g", 0.5, 0, 0.5], ["Zr", "1e", 0.5, 0.5, 0], ["S", "2m", 0.252, 0, 0.7403], ["S", "2n", 0.2595, 0.5, 0.2638]], "relaxed_in": "r²SCAN", "starting_structure": "a calculated one from the Alexandria database"}, "ground_state": {"method": "r²SCAN", "program": "dft", "energy_above_hull_meV_per_atom": 94, "magnetic_order": "none"}, "notes_on_the_results": {"notes": ["The plasma frequency is 6.18 eV along b, 5.68 at 17° from c and 5.31 at 17° from the normal to the bc plane, with a root mean square of 5.73. On their own k-mesh, these sums have 0.52 states per eV and atom at the Fermi level.", "The resistivity times λ is 9.29 × 10⁻¹⁶ Ω m² along b, 10.4 at 17° from c and 12.1 at 17° from the normal to the bc plane, with a harmonic mean of 10.5."]}, "run_times": {"this_property": ["r²SCAN single point with band energies, 8 runs (8 atoms, 288 k-points): from 6 s (bands at 320 k-points) to 16 s (bands at 1,022 k-points) on 16 vCPUs, summing to 81 s.", "BoltzTraP2, band interpolation and Boltzmann transport, 4 runs (8 atoms, 7 bands): from 9 s (144 irreducible k-points) to 53 s (2,869 irreducible k-points) on 4 vCPUs (AMD EPYC), summing to 83 s.", "Together these used 27 vCPU-minutes."]}}